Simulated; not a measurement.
{"formula": "K2S2O5", "space_group": "P2_1/m", "property": "electric field gradients and quadrupole couplings", "method": {"name": "r²SCAN", "program": "dft", "known_error": "In our tests on 74 crystals, 83 quadrupole couplings of various elements lay typically 10% from the measured ones, and within 25% four times in five, though small ones can be far off."}, "notes": ["The gradients are for atoms at rest. Vzz is the tensor's principal value of largest size. A coupling is the size of eQVzz/h, for the isotope's tabulated quadrupole moment Q (Stone, IAEA, INDC(NDS)-0833, 2021). A site's number counts its element's sites in the structure's order.", "The remaining notes are on the crystal's structure and ground state.", "The gap in r²SCAN is typically 20 to 30% too narrow, by our tests."], "caution": "Some of these results are doubtful; see the notes after them.", "values": {"sites": {"K1": {"Vzz_1e21_V_per_m2": -0.87, "asymmetry": 0.86, "Vzz_axis": "along b", "isotope": "39K", "quadrupole_coupling_size_MHz": 1.27, "highest_NQR_line_MHz": 0.71}, "K2": {"Vzz_1e21_V_per_m2": -0.74, "asymmetry": 0.97, "isotope": "39K", "quadrupole_coupling_size_MHz": 1.07, "highest_NQR_line_MHz": 0.614}, "S1": {"Vzz_1e21_V_per_m2": -6.06, "asymmetry": 0.0, "isotope": "33S", "quadrupole_coupling_size_MHz": 10.2, "highest_NQR_line_MHz": 5.09}, "S2": {"Vzz_1e21_V_per_m2": -17.0, "asymmetry": 0.01, "isotope": "33S", "quadrupole_coupling_size_MHz": 28.6, "highest_NQR_line_MHz": 14.3}, "O1": {"Vzz_1e21_V_per_m2": 11.7, "asymmetry": 0.29, "isotope": "17O", "quadrupole_coupling_size_MHz": 7.24, "highest_NQR_line_MHz": 2.14}, "O2": {"Vzz_1e21_V_per_m2": 12.0, "asymmetry": 0.16, "isotope": "17O", "quadrupole_coupling_size_MHz": 7.43, "highest_NQR_line_MHz": 2.22}, "O3": {"Vzz_1e21_V_per_m2": 11.9, "asymmetry": 0.39, "isotope": "17O", "quadrupole_coupling_size_MHz": 7.36, "highest_NQR_line_MHz": 2.15}}}, "structure": {"cell": {"a": 6.989, "b": 6.154, "c": 7.522, "beta": 102.31}, "sites": [["K", "2e", 0.143, 0.25, 0.1706], ["K", "2e", 0.7144, 0.25, 0.4305], ["S", "2e", 0.1986, 0.25, 0.7384], ["S", "2e", 0.5292, 0.25, 0.8245], ["O", "2e", 0.1471, 0.25, 0.538], ["O", "4f", 0.1334, 0.0512, 0.8176], ["O", "4f", 0.4264, 0.5505, 0.2736]], "relaxed_in": "r²SCAN", "starting_structure": "a measured one from the Crystallography Open Database"}, "ground_state": {"method": "r²SCAN", "program": "dft", "energy_above_hull_meV_per_atom": 104, "magnetic_order": "none"}, "notes_on_the_results": {"notes": ["Where the asymmetry is near 1, Vzz's sign and axis say little.", "The remaining notes are on the crystal's structure and ground state.", "Learned potentials relaxed some other structures of this formula and put them higher, and DFT didn't calculate them, so one may still be lower."]}, "run_times": {"this_property": ["r²SCAN single point with electric field gradients (18 atoms, 120 k-points): 9 s on 16 vCPUs (AMD EPYC)."]}}